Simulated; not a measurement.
{"formula": "La2CoIr3As4", "space_group": "P-4m2", "property": "magnetic moments under pressure", "method": {"name": "r²SCAN, from cells of slightly less and more volume with the shape and atoms relaxed, at 0 K", "program": "dft", "known_error": "In our tests of r²SCAN on three strongly magnetic metals, the net moment's fall with pressure was within 12% of the measured one in two of them, but three times too small in YFe₂, and in 29 crystals whose d ln m/d ln V was 1 or more, another meta-GGA found no magnetic order in half, and typically differed by a factor of two in the rest."}, "notes": ["The values leave out spin–orbit coupling.", "The remaining notes are on the crystal's structure and ground state.", "r²SCAN puts the magnetic metals Cr, Fe and Co too low in energy beside many of their compounds, so one that has been made can seem unstable, most of all where that element is among its competing phases.", "r²SCAN can give a metal moments that are too large, or that the real one lacks, and can choose the wrong order."], "structure": {"cell": {"a": 4.362, "c": 9.753}, "sites": [["La", "2g", 0, 0.5, 0.2526], ["Co", "1a", 0, 0, 0], ["Ir", "1b", 0.5, 0.5, 0], ["Ir", "2g", 0, 0.5, 0.6157], ["As", "1c", 0.5, 0.5, 0.5], ["As", "1d", 0, 0, 0.5], ["As", "2g", 0, 0.5, 0.8725]], "relaxed_in": "r²SCAN", "starting_structure": "a calculated one from the Alexandria database"}, "values": {"log_moment_slope_with_log_volume": 1.39, "hydrostatic_bulk_modulus_GPa": 145}, "ground_state": {"method": "r²SCAN", "program": "dft", "energy_above_hull_meV_per_atom": 39, "magnetic_order": "antiferromagnetic"}, "notes_on_the_results": {"notes": ["With 2% less and more volume (steps of 0.02 in ln V), and the shape and atoms relaxed, in the same magnetic order, the pressure changes by +3.05 and −2.75 GPa, which is a bulk modulus of 145 GPa. Each 1% of volume changes a by 0.36% and c by 0.28%.", "The integral of the spin density's size, which is 0.21 μB per atom, changes by −2.89% when squeezed and by +2.69% when stretched, so d ln m/d ln V is 1.39."]}, "run_times": {"this_property": ["r²SCAN relaxation in a fixed cell, 5 runs (20 atoms, 243 k-points, spin-polarised): from 62 s to 2.4 min (both of those: 2 steps) on 16 vCPUs (AMD EPYC), summing to 8.4 min."]}}